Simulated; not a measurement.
{"formula": "SrCuScTe3", "space_group": "P2_1/m", "property": "effective masses", "method": {"name": "r²SCAN+rVV10 without spin–orbit coupling or phonons, as the bare bands' conductivity masses, averaged over each edge's carriers at 300 K", "program": "The DFT code and BoltzTraP2 26.3.1"}, "notes": ["A carrier's mass is the harmonic mean over directions.", "The distance to the next band is the least at one k-point, among the states within 0.1 eV of the edge.", "Spin–orbit coupling on its heavy atoms can change the masses markedly.", "Coordinates of k are in the reciprocal axes of the conventional cell.", "The remaining notes are on the crystal's structure and ground state.", "r²SCAN+rVV10 puts Cu's and Ag's filled d levels too high, so such a compound's gap is typically 0.6 to 1.1 eV too narrow, and can close."], "caution": "Some of these results are doubtful; see the notes after them.", "values": {"electron_mass_mₑ": 0.54, "electron_masses_by_direction_mₑ": {"along b": 0.3, "along a": 0.46, "normal to the ab plane": 31}, "electron_density_of_states_mass_mₑ": 1.2, "effective_density_of_conduction_states_at_300_K_per_cm3": 3.2e+19, "conduction_bottom_at": "Γ", "distance_to_the_next_conduction_band_eV": 0.35, "hole_mass_mₑ": 0.55, "hole_masses_by_direction_mₑ": {"along b": 0.23, "at 11° from [101]": 1.1, "at 6° from [10−1]": 6.3}, "hole_density_of_states_mass_mₑ": 0.99, "effective_density_of_valence_states_at_300_K_per_cm3": 2.5e+19, "valence_top_at": "Γ", "distance_to_the_next_valence_band_eV": 0.18}, "structure": {"cell": {"a": 8.758, "b": 4.228, "c": 9.544, "beta": 104.71}, "sites": [["Sr", "2e", 0.1927, 0.25, 0.2511], ["Cu", "2e", 0.0728, 0.25, 0.5781], ["Sc", "2e", 0.6751, 0.25, 0.1606], ["Te", "2e", 0.1039, 0.25, 0.8647], ["Te", "2e", 0.5575, 0.25, 0.8408], ["Te", "2e", 0.7626, 0.25, 0.472]], "relaxed_in": "r²SCAN+rVV10", "starting_structure": "a calculated one from the Alexandria database"}, "ground_state": {"method": "r²SCAN+rVV10", "program": "dft", "energy_above_hull_meV_per_atom": 0, "magnetic_order": "none"}, "notes_on_the_results": {"notes": ["With spin–orbit coupling the conduction bottom is at a point near k = (0, 0, 0.17), so the electrons' masses may differ from these.", "The gap of these bands, 0.36 eV, is well under HSE06's with spin–orbit coupling, 0.68, so a light band's mass is probably too light."], "on_the_method": {"known_error": "These bands' gap is far from HSE06's, which our tests don't cover, and a light band's mass can then be off by a factor of two or more."}}, "run_times": {"this_property": ["r²SCAN+rVV10 single point with band energies, 6 runs (12 atoms, 72 k-points): from 9 s (bands at 50 k-points) to 28 s (bands at 320 k-points) on 16 vCPUs (AMD EPYC), summing to 1.9 min.", "r²SCAN+rVV10 single point with band energies (12 atoms, 72 k-points, bands at 1 k-point): 16 s on 4 vCPUs (AMD EPYC).", "BoltzTraP2, band interpolation and Boltzmann transport (12 atoms, 4 bands, 673 irreducible k-points): 21 s on 4 vCPUs (AMD EPYC).", "Together these used 32 vCPU-minutes."]}}